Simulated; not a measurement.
{"formula": "NaPd(SO4)2", "space_group": "C2/m", "property": "band gap", "method": {"name": "HSE06, without phonons or spin–orbit coupling", "program": "dft", "known_error": "In our one test on a magnet of a 4d or 5d metal HSE06's gap was about 2 eV wider than the measured one, and in 44 magnetic insulators of 3d metals it missed by 0.7 eV on average."}, "notes": ["Whether the gap is direct is judged in the zone of the magnetic cell, which is twice as large as the crystal's primitive cell and folds its bands.", "The remaining notes are on the crystal's structure and ground state.", "r²SCAN can choose the wrong magnetic order, or give one to a crystal that really has none."], "structure": {"cell": {"a": 8.28, "b": 5.156, "c": 7.108, "beta": 91.53}, "sites": [["Na", "2a", 0, 0, 0], ["Pd", "2c", 0, 0, 0.5], ["S", "4i", 0.361, 0, 0.2842], ["O", "4i", 0.2659, 0, 0.4534], ["O", "4i", 0.274, 0, 0.106], ["O", "8j", 0.0285, 0.2635, 0.7129]], "relaxed_in": "r²SCAN", "starting_structure": "a calculated one from the Alexandria database"}, "values": {"band_gap_eV": 2.01, "gap_type": "indirect", "least_direct_gap_eV": 2.07, "sizes_of_the_largest_moments_within_atomic_spheres_μB": {"Pd": 0.64}}, "ground_state": {"method": "r²SCAN", "program": "dft", "energy_above_hull_meV_per_atom": 2, "band_gap_eV": 0.68, "magnetic_order": "antiferromagnetic"}, "run_times": {"this_property": ["HSE06 single point with band energies (24 atoms, 36 k-points, bands at 6 k-points, spin-polarised): 45 s on 16 vCPUs (AMD EPYC)."]}}